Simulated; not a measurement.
{"formula": "SrSb2F12", "space_group": "P-1", "property": "point defect", "of": {"defect": "La on Sr's site"}, "method": {"name": "r²SCAN+rVV10 supercell at one k-point, searched from several starting structures in PBEsol, corrected for its size, and set against HSE06's band edges", "program": "VASP 6.6.1, with our DFT code for the band edges and the permittivity, and pydefect 0.10.1 for the correction"}, "notes": ["Charges from +1 to −1 were calculated, in a supercell of 60 atoms whose images lie 9.6 Å apart. There, at one mean-value k-point, away from Γ, VASP relaxed ten defect structures with PBEsol, and then, with r²SCAN+rVV10, the best at each charge that the defect held. A relaxation stops, often at its first step in the second functional, once it is predicted to gain under 4 meV more in the first or 8 meV in the second, and that gain is counted. One that runs out of steps may have up to 50 meV left. The size correction (after Kumagai and Oba) uses a static permittivity of 5.1 to 7.5 by axis.", "Only the nearest neighbours are listed, so longer bonds may be left out.", "The remaining notes are on the crystal's structure and ground state.", "The gap of a halide in r²SCAN+rVV10 is typically 25 to 35% too narrow, by our tests."], "caution": "Some of these results are doubtful; see the notes after them.", "structure": {"cell": {"a": 4.785, "b": 4.815, "c": 8.762, "alpha": 100.92, "beta": 91.37, "gamma": 97.77}, "sites": [["Sr", "1a", 0, 0, 0], ["Sb", "2i", 0.4113, 0.3062, 0.7246], ["F", "2i", 0.1704, 0.9541, 0.717], ["F", "2i", 0.1295, 0.4531, 0.8615], ["F", "2i", 0.2404, 0.4049, 0.555], ["F", "2i", 0.3559, 0.3358, 0.2115], ["F", "2i", 0.3041, 0.8594, 0.3832], ["F", "2i", 0.4425, 0.7946, 0.0872]], "relaxed_in": "r²SCAN+rVV10", "starting_structure": "a guess, made by putting other elements into another crystal's structure, and relaxing or resizing it with learned potentials"}, "values": {"stable_charges": null, "transition_levels": null, "formation_energy_with_fermi_level_at_valence_band_top_eV": null, "formation_energy_with_fermi_level_in_mid_gap_eV": null}, "ground_state": {"method": "r²SCAN+rVV10", "program": "our DFT code", "energy_above_hull_meV_per_atom": 0, "magnetic_order": "none"}, "notes_on_the_results": {"notes": ["The band edges are HSE06's, by our DFT code, 7.2 eV apart. Aligned by the mean electrostatic potential, HSE06's valence-band top lies 1.13 eV below r²SCAN+rVV10's, and its conduction-band bottom 0.50 eV above r²SCAN+rVV10's, whose gap is 5.61 eV with the supercell's settings. These values leave out spin–orbit coupling, which hardly changes the ground state's gap. Unless it is said below, a deep level stays put while those edges move, so its depth changes by that edge's shift.", "The defect's levels aren't settled, since at a charge of −1 the whole cell rearranged. Started from the same rearrangement, the perfect supercell gains nothing that matters in PBEsol, so the rearrangement is the defect's own, and reaches too far for this cell.", "The study goes on without counting those runs of the defect, so none of the numbers below is settled. That leaves no calculated state at a charge of −1, though one there may be stable. It may lie far lower, so any formation energy below may be far too high, and any charge beyond those that were calculated is a guess. As the Fermi level rises through the gap, the defect's charge goes from +1 to 0. (+1/0) lies 4.92 eV above the valence-band top and 2.33 eV below the conduction-band bottom: its electron traps itself on and around one Sb (one with 6 F neighbours). That comes from the closed shell's own orbital, counted from the band edge, which avoids the self-interaction that spreads such a carrier. This level moves with that edge, so HSE06's shift is no part of its depth. In our tests an electron that spreads this far over its neighbours came out up to 1 eV deeper than in HSE06, where that charge often wasn't stable. A missing state could only deepen the donor level.", "At a charge of +1, it has 12 F at 2.50 to 2.81 Å, where Sr had 12 F at 2.61 to 2.89 Å. At a charge of 0 the defect has the trapped electron. 36% of its orbital is on one Sb, with 61% in all on six F nearby. The Sb's 6 bonds to F, of 1.85 to 1.96 Å, lengthen by between 0.06 and 0.25 Å.", "Formation energy, not settled: −0.82 eV with the Fermi level in mid-gap (−4.44 eV at the valence-band top and 0.48 eV at the conduction-band bottom), under the conditions of growth that favour the defect most, with chemical potentials, counted from the elements at 0 K, of −11.70 eV for La and −9.93 eV for Sr, in equilibrium with solid SbF₄ from the Materials Project and solid LaSbF₈ (structure by analogy). Where the energy is below zero, the defect would form until it had moved the Fermi level.", "At a charge of 0 the defect can capture a hole from the valence-band top, which frees 4.92 eV. Its luminescence isn't settled, since its levels aren't, so these numbers are only for information. The atoms then move, by 3.7 amu^½ Å in mass-weighted distance, and give 2.14 eV to phonons, so the emission peaks at 2.78 eV. Of that relaxation, 0.60 eV is the correction for the cell's size, mostly for the ions' polarisation beyond it. The motion and its forces are only those within the cell. By the forces that set off that motion, the phonons' mean energy is 52 meV, and so the Huang–Rhys factor is 41. That makes the band 0.79 eV wide at half its height in the cold, and 0.90 eV at 300 K. The two states' parabolas cross 0.90 eV up, which is the classical barrier to capture without light. Any error in HSE06's gap passes into these energies.", "At a charge of −1 at least one starting structure didn't settle, or rearranged the whole cell, and is left out. Where La has a partly filled d or f shell, its levels are less sure, since r²SCAN misplaces such a shell.", "These further numbers aren't settled. A state at a charge of −1 isn't counted, since the whole cell rearranged. If it is counted, then by r²SCAN+rVV10's own states, at +1, 0 and −1, without the trapped one, (+1/−1) lies 1.65 eV below the conduction-band bottom.", "The remaining notes are on the crystal's structure and ground state.", "The crystal's relaxation moved far from the starting structure."], "on_the_method": {"known_error": "Twenty donors' levels were 0.15 eV from measured ones on average, but the seven deeper than 0.1 eV were 0.4 off and the worst 1.4; formation energies were 0.5 eV off for Schottky and Frenkel pairs, nearly all in halides, and a like calculation of neutral oxygen vacancies was 0.8 eV off."}}, "run_times": {"this_property": ["Our DFT code, r²SCAN single point (15 atoms, 48 k-points): 12 s on 4 vCPUs (AMD EPYC).", "Our DFT code, r²SCAN single point (15 atoms, 216 k-points): 10 s on 16 vCPUs (AMD EPYC).", "Our DFT code, r²SCAN single point with band energies (15 atoms, 48 k-points, bands at 175 k-points): 14 s on 16 vCPUs (AMD EPYC).", "Our DFT code, r²SCAN single point with band energies (15 atoms, 48 k-points, bands at 15 k-points): 13 s on 4 vCPUs (AMD EPYC).", "Our DFT code, HSE06 single point with band energies (15 atoms, 32 k-points, bands at 3 k-points): 63 s on 16 vCPUs (AMD EPYC).", "Our DFT code, r²SCAN single point with band energies (15 atoms, 96 k-points, bands at 4 k-points): 14 s on 4 vCPUs (AMD EPYC).", "Our DFT code, r²SCAN DFPT Γ-point phonons, permittivity and Born charges with their ground state (15 atoms, 48 k-points, further k-points of its own for the field's response): 33 s on 16 vCPUs (Intel Xeon).", "pydefect, finite-size charge corrections, 15 runs: 1 to 3 s each on 4 vCPUs (AMD EPYC), summing to 32 s.", "Its runs, timed or not, include those on the perfect crystal, and any on an element, but not those behind its hull of competing phases."]}}